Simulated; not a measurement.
{"material": "amorphous SiO₂/largely crystalline HfO₂ with an oxide layer of 75% Rb and 25% Ti", "family": "dipole layers between amorphous silica and largely crystalline hafnia", "design": {"dopant": "Ti", "codopant": "Rb", "share": 75}, "added_cations_1e14_per_cm2": {"Rb": 5.44, "Ti": 1.81}, "method": "Learned potentials made this structure. NEP89 quenched the two films, and PET-MAD relaxed them, and then, with every mass set to 25 u, melted the middle of the stack at 5000 K, held it at 3200 K for 4.5 ps, cooled it to 1400 K in 9 ps and then to 100 K, and relaxed it. r²SCAN at 500 eV (PAW, Γ point, dipole correction) then relaxed it for up to 12 steps, towards 0.12 eV/Å. Atoms tagged 0 stayed where the potentials put them, and those tagged 2 moved as one body. The undoped stacks' and crystalline oxides' values were calculated beforehand in the DFT code, with the same PAW files. A threshold shift is the vacuum step of a blank, which is the same stack with a layer of HfO₂, less this stack's.", "check_against_measurements": "This method missed its check: for six elements, differences between mean shifts were 0.32 V off, where 0.25 was allowed and predicting no change gives 0.44. That supports a large change's direction, and not its size. The other quantities are unchecked. No measured shift was compared for Rb. Measured with Ti alone, in other stacks: about +0.25 V for 1 nm of its oxide (Maeng et al., Applied Physics Letters 96, 082905, 2010).", "limits": "There is no silicon channel, gate metal or fixed charge, and the layer was put at the interface by hand. The potentials have no explicit long-range electrostatics. PET-MAD's energies favour large dipoles more than r²SCAN's do, so it probably exaggerates differences between layers. The slab's free faces can set its gap. The melt's height is fixed by an assumed volume for each oxide, which the added thickness mostly repeats.", "note": "This is one small glass. Its step scatters from glass to glass by 0.6 to 1.2 V, depending on the layer, so only the mean of many is a prediction. A state's shares are as the DFT code divides it among the atoms, and another division would give other shares.", "zero_of_the_shifts": "The blank only adds HfO₂ to HfO₂, which should shift nothing, yet its vacuum step lies 0.26 ± 0.05 V from that of the stack with no layer, for an unknown cause. So the zero of these shifts is unsure by about that much, and those from the blank were mostly more negative than the measured ones.", "threshold_shift_of_all_cells_V": {"mean": -1.564, "standard_error": 0.106, "cells": 126, "mean_from_the_stack_with_no_layer": -1.302}, "r2SCAN": {"vacuum_step_hafnia_less_silica_eV": 0.893, "slab_gap_eV": 3.406, "highest_filled_state_shares": {"Si": 0.0, "O": 0.95, "Hf": 0.04, "Ti": 0.0, "Rb": 0.01}, "lowest_empty_state_shares": {"Si": 0.24, "O": 0.72, "Hf": 0.0, "Ti": 0.0, "Rb": 0.03}, "threshold_shift_V": -2.312, "largest_force_left_eV_per_angstrom": 0.07, "dopants": {"Rb": {"effective_coordination_number": 6.05, "oxygen_bond_angstrom": 2.938, "share_of_its_oxygens_on_Si": 0.28, "share_of_its_oxygens_on_Hf": 0.68}, "Ti": {"effective_coordination_number": 3.67, "oxygen_bond_angstrom": 1.822, "share_of_its_oxygens_on_Si": 0.0, "share_of_its_oxygens_on_Hf": 0.75}}, "Si_O_Si_bridges": 47, "oxygens_on_one_Si": 2, "O_O_bonds": 0}, "structure_from_the_learned_potentials": {"cell_angstrom": [10.5, 10.5, 29.0], "elements": "Si O O Si Si Si Si O O Si Si O Si O O O O O O Si O O Si O O O O Si O Si O Si O O O O O O Si O O O Si O Si O Si Si O Si O Si Si O O Si O O O O O O O Si O Si O O O O O O O O O Hf Hf Hf O O O Hf O Hf O Hf O Hf Hf Hf O O O Hf O O Hf Hf O O Hf Hf O O O Hf O O Hf O O Hf O O O O O Hf Hf O O Hf O O Hf O O Hf Hf O O O O O O O O O O O Hf O O O Ti O O Ti O Rb O Rb Rb Rb O O O Rb Rb", "tags": "000110000011010101110110011001011111011101001111100011011110010010101010121212222212222122112112112121211122111211212122112212222111211211211122111111111111111", "positions_angstrom": [[0.76, 0.581, 5.742], [4.452, 4.374, 7.908], [8.65, 3.185, 6.631], [3.802, 3.681, 12.016], [10.041, 5.147, 10.113], [4.683, 7.5, 6.441], [5.706, 1.906, 5.834], [0.191, 9.733, 6.449], [2.17, 0.05, 5.09], [8.631, 1.666, 6.042], [6.218, 7.138, 10.455], [4.642, 7.138, 10.148], [9.533, 9.768, 7.591], [10.382, 4.581, 13.232], [4.379, 6.017, 5.829], [0.825, 4.41, 10.817], [1.183, 1.844, 6.667], [1.769, 0.4, 10.836], [8.887, 5.131, 11.235], [8.427, 1.128, 12.226], [5.341, 3.475, 5.57], [5.777, 10.251, 9.224], [6.167, 5.386, 13.082], [3.704, 10.429, 7.345], [3.813, 7.754, 7.797], [4.424, 10.283, 11.435], [10.442, 6.704, 9.838], [9.352, 4.511, 7.235], [2.787, 3.875, 5.931], [1.154, 5.004, 12.301], [4.206, 8.718, 5.451], [8.886, 4.229, 12.6], [10.336, 9.986, 9.017], [7.675, 4.802, 13.489], [8.518, 2.732, 12.193], [7.007, 0.631, 11.525], [7.197, 1.58, 5.292], [6.562, 8.614, 11.097], [3.246, 4.32, 8.999], [6.436, 6.065, 11.611], [8.646, 0.603, 7.284], [3.883, 4.027, 10.444], [1.56, 3.396, 6.879], [2.054, 3.38, 8.424], [3.342, 7.223, 9.224], [2.616, 4.526, 12.745], [0.926, 7.546, 10.821], [3.313, 0.905, 10.951], [2.224, 8.099, 10.012], [7.62, 7.162, 7.59], [9.89, 1.242, 5.049], [4.726, 0.668, 8.375], [5.959, 10.1, 10.841], [3.453, 2.084, 12.067], [8.622, 8.436, 7.587], [0.262, 10.298, 10.546], [7.122, 6.872, 9.129], [3.814, 1.41, 9.495], [5.724, 6.343, 14.221], [9.582, 4.357, 8.831], [0.354, 4.46, 6.6], [0.204, 8.882, 11.379], [4.675, 0.869, 5.115], [4.265, 4.461, 6.284], [9.653, 0.703, 11.245], [3.661, 10.243, 5.719], [2.607, 5.804, 9.065], [8.454, 5.859, 7.006], [1.225, 6.64, 12.147], [5.608, 1.663, 7.452], [5.17, 4.056, 12.801], [6.298, 7.531, 6.703], [2.325, 4.955, 19.813], [6.504, 1.543, 23.949], [8.532, 9.375, 15.856], [5.066, 1.542, 22.423], [6.223, 1.724, 18.374], [10.321, 5.037, 22.419], [6.178, 10.291, 22.136], [8.949, 5.036, 23.887], [3.652, 6.797, 21.944], [10.316, 1.541, 22.42], [2.154, 10.129, 18.433], [5.063, 8.543, 22.429], [3.65, 10.295, 21.941], [7.651, 10.29, 23.521], [8.91, 3.282, 21.936], [3.596, 6.652, 19.701], [7.654, 6.789, 23.521], [7.654, 3.286, 23.519], [9.957, 8.498, 20.38], [4.368, 8.537, 20.166], [3.693, 8.547, 23.901], [0.833, 5.086, 18.409], [7.402, 6.427, 18.17], [8.904, 6.792, 21.936], [3.76, 10.454, 19.712], [8.837, 10.222, 19.913], [1.252, 8.542, 23.948], [10.073, 5.092, 20.192], [2.401, 6.792, 23.526], [8.751, 3.32, 19.804], [6.187, 3.29, 22.128], [7.214, 1.351, 16.618], [7.559, 5.031, 20.293], [3.447, 3.239, 19.685], [0.938, 3.289, 22.128], [6.51, 5.038, 23.949], [0.898, 1.462, 18.577], [3.333, 8.701, 16.082], [0.41, 1.262, 16.509], [2.403, 3.289, 23.522], [4.902, 3.308, 18.208], [10.141, 1.506, 20.27], [0.93, 6.791, 22.135], [7.637, 1.4, 19.758], [0.928, 10.292, 22.135], [8.695, 6.746, 19.756], [2.399, 10.293, 23.525], [8.945, 8.542, 23.891], [2.116, 7.033, 18.339], [9.444, 8.61, 17.369], [3.694, 1.542, 23.897], [3.659, 3.288, 21.94], [6.174, 5.025, 18.781], [6.179, 6.792, 22.137], [1.257, 5.039, 23.948], [10.315, 8.542, 22.421], [5.07, 5.039, 22.424], [2.11, 3.054, 18.006], [7.431, 3.496, 18.252], [4.94, 0.214, 18.127], [8.9, 10.292, 21.934], [4.814, 4.992, 20.342], [4.929, 1.63, 20.276], [6.505, 8.541, 23.951], [2.389, 1.535, 20.025], [9.538, 2.788, 15.085], [1.252, 1.545, 23.95], [9.948, 6.693, 18.131], [8.912, 0.984, 15.721], [0.629, 8.573, 16.313], [3.698, 5.04, 23.893], [8.944, 1.536, 23.894], [0.773, 3.056, 15.828], [7.952, 8.74, 18.922], [4.7, 6.283, 18.139], [2.139, 8.614, 17.289], [0.855, 4.854, 16.411], [4.63, 2.209, 15.356], [8.577, 0.521, 13.694], [1.78, 10.336, 14.294], [8.336, 8.142, 13.396], [3.36, 5.868, 15.546], [9.878, 10.385, 18.211], [10.151, 3.282, 18.36], [2.062, 2.699, 14.776], [8.511, 5.082, 16.086], [5.904, 8.446, 16.797]]}, "structure_after_r2SCAN": {"cell_angstrom": [10.5, 10.5, 29.0], "elements": "Si O O Si Si Si Si O O Si Si O Si O O O O O O Si O O Si O O O O Si O Si O Si O O O O O O Si O O O Si O Si O Si Si O Si O Si Si O O Si O O O O O O O Si O Si O O O O O O O O O Hf Hf Hf O O O Hf O Hf O Hf O Hf Hf Hf O O O Hf O O Hf Hf O O Hf Hf O O O Hf O O Hf O O Hf O O O O O Hf Hf O O Hf O O Hf O O Hf Hf O O O O O O O O O O O Hf O O O Ti O O Ti O Rb O Rb Rb Rb O O O Rb Rb", "tags": "000110000011010101110110011001011111011101001111100011011110010010101010121212222212222122112112112121211122111211212122112212222111211211211122111111111111111", "positions_angstrom": [[0.76, 0.581, 5.742], [4.452, 4.374, 7.908], [8.65, 3.185, 6.631], [3.758, 3.626, 12.03], [10.011, 5.103, 10.152], [4.683, 7.5, 6.441], [5.706, 1.906, 5.834], [0.191, 9.733, 6.449], [2.17, 0.05, 5.09], [8.631, 1.666, 6.042], [6.198, 7.096, 10.453], [4.626, 7.076, 10.124], [9.533, 9.768, 7.591], [10.322, 4.516, 13.252], [4.379, 6.017, 5.829], [0.801, 4.368, 10.838], [1.183, 1.844, 6.667], [1.75, 0.366, 10.783], [8.839, 5.032, 11.241], [8.36, 1.062, 12.194], [5.341, 3.475, 5.57], [5.752, 10.196, 9.174], [6.094, 5.33, 13.086], [3.704, 10.429, 7.345], [3.813, 7.754, 7.797], [4.395, 10.23, 11.383], [10.406, 6.666, 9.883], [9.352, 4.511, 7.235], [2.787, 3.875, 5.931], [1.107, 4.93, 12.344], [4.206, 8.718, 5.451], [8.825, 4.163, 12.638], [10.313, 9.964, 9.018], [7.613, 4.785, 13.487], [8.458, 2.663, 12.236], [6.97, 0.629, 11.41], [7.197, 1.58, 5.292], [6.534, 8.582, 11.067], [3.238, 4.32, 9.003], [6.403, 6.043, 11.623], [8.646, 0.603, 7.284], [3.818, 4.033, 10.462], [1.56, 3.396, 6.879], [2.054, 3.38, 8.424], [3.323, 7.203, 9.217], [2.556, 4.417, 12.799], [0.913, 7.497, 10.853], [3.291, 0.866, 10.934], [2.204, 8.054, 10.024], [7.62, 7.162, 7.59], [9.89, 1.242, 5.049], [4.726, 0.668, 8.375], [5.929, 10.062, 10.797], [3.411, 2.038, 12.042], [8.622, 8.436, 7.587], [0.241, 10.264, 10.554], [7.113, 6.851, 9.12], [3.818, 1.406, 9.489], [5.606, 6.262, 14.231], [9.582, 4.357, 8.831], [0.354, 4.46, 6.6], [0.203, 8.849, 11.39], [4.675, 0.869, 5.115], [4.265, 4.461, 6.284], [9.637, 0.67, 11.255], [3.661, 10.243, 5.719], [2.58, 5.796, 9.007], [8.454, 5.859, 7.006], [1.217, 6.571, 12.162], [5.608, 1.663, 7.452], [5.143, 4.006, 12.745], [6.298, 7.531, 6.703], [1.881, 4.588, 19.759], [6.008, 1.217, 24.035], [8.211, 9.25, 15.896], [4.57, 1.216, 22.509], [5.845, 1.427, 18.409], [9.825, 4.711, 22.505], [5.682, 9.964, 22.222], [8.453, 4.71, 23.973], [3.156, 6.471, 22.03], [9.82, 1.215, 22.506], [1.865, 9.859, 18.377], [4.567, 8.217, 22.515], [3.154, 9.969, 22.027], [7.155, 9.964, 23.607], [8.414, 2.955, 22.022], [3.154, 6.321, 19.785], [7.158, 6.463, 23.608], [7.158, 2.96, 23.605], [9.444, 8.147, 20.478], [3.912, 8.207, 20.242], [3.196, 8.221, 23.987], [0.354, 4.942, 18.482], [6.937, 6.134, 18.298], [8.408, 6.465, 22.023], [3.36, 10.13, 19.791], [8.437, 9.927, 19.998], [0.756, 8.216, 24.034], [9.604, 4.842, 20.248], [1.905, 6.465, 23.612], [8.366, 3.019, 19.882], [5.691, 2.964, 22.214], [6.754, 1.126, 16.6], [7.109, 4.706, 20.405], [3.015, 2.877, 19.724], [0.441, 2.963, 22.214], [6.014, 4.711, 24.035], [0.497, 1.133, 18.661], [2.947, 8.421, 16.063], [-0.164, 0.962, 16.562], [1.907, 2.963, 23.608], [4.511, 2.987, 18.284], [9.685, 1.211, 20.35], [0.434, 6.465, 22.221], [7.23, 1.087, 19.781], [0.432, 9.966, 22.221], [8.23, 6.46, 19.85], [1.903, 9.966, 23.611], [8.448, 8.215, 23.978], [1.678, 6.783, 18.438], [9.058, 8.388, 17.42], [3.198, 1.216, 23.984], [3.163, 2.962, 22.026], [5.749, 4.692, 18.905], [5.683, 6.466, 22.224], [0.761, 4.713, 24.034], [9.819, 8.216, 22.507], [4.574, 4.713, 22.51], [1.83, 2.468, 17.906], [7.069, 3.209, 18.33], [4.619, -0.147, 18.247], [8.404, 9.966, 22.02], [4.336, 4.654, 20.421], [4.474, 1.32, 20.345], [6.008, 8.214, 24.037], [1.932, 1.191, 20.126], [9.153, 2.662, 15.14], [0.756, 1.219, 24.036], [9.481, 6.463, 18.18], [8.462, 0.847, 15.677], [0.248, 8.244, 16.345], [3.202, 4.714, 23.979], [8.448, 1.21, 23.98], [0.385, 2.772, 15.968], [7.545, 8.533, 18.88], [4.265, 5.961, 18.233], [1.77, 8.313, 17.301], [0.519, 4.576, 16.533], [3.577, 1.064, 15.992], [8.422, 0.354, 13.622], [1.044, 9.916, 14.26], [8.048, 7.987, 13.521], [3.156, 5.392, 15.688], [9.675, 9.968, 18.418], [9.854, 3.013, 18.481], [1.566, 2.399, 14.798], [8.046, 4.85, 16.183], [5.531, 8.104, 16.855]]}, "run_times": ["melt and quench of 2 cells with the learned potential PET-MAD, 64 runs (159 atoms): 2,963 to 5,869 s each on 4 vCPUs (AMD EPYC, Intel Xeon).", "r²SCAN relaxation, 126 runs (159 atoms): 98 to 1,283 s each on 16 vCPUs (AMD EPYC, Intel Xeon).", "HSE06 single point, 4 runs (159 atoms): 597 to 708 s each on 16 vCPUs (AMD EPYC)."]}